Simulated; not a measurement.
{"formula": "Rb2CuCl3", "space_group": "Pnma", "property": "electronic permittivity and Born charges", "method": {"name": "HSE06 perturbation theory, with the ions held, on the structure from r²SCAN+rVV10", "program": "dft", "known_error": "In our tests of HSE06 on 19 crystals without moments, the electronic permittivity was typically 2% from the measured one, and at worst 35% too low."}, "notes": ["The indices and the reflectance, at normal incidence, hold well below the gap and above the vibrations, and the polarisability is by Clausius and Mossotti's relation. A single permittivity is a mean over directions, and the single index and the reflectance follow from the mean electronic permittivity. The principal indices are listed lowest first, and the birefringence is their spread.", "Tensors have x along a and y in the plane of a and b, and a Born tensor is that of the atom at its site's listed position, with a row for each direction of the field. An element's sites are numbered in the structure's order.", "The structure's stability wasn't tested in HSE06.", "The remaining notes are on the crystal's structure and ground state.", "r²SCAN binds monovalent Cu in halides too weakly against divalent Cu and the metal, by 0.3 to 0.5 eV for each Cu atom in our tests against measurement. So it makes the real CuCl, CuBr and CuI unstable, and halides with less Cu too stable.", "r²SCAN+rVV10 puts Cu's and Ag's filled d levels too high, so such a compound's gap is typically 1 to 2 eV too narrow, and can close."], "values": {"electronic_permittivity": 2.69, "refractive_index": 1.64, "principal_refractive_indices": [1.626, 1.636, 1.66], "birefringence": 0.034, "reflectance_below_the_gap": 0.059, "electronic_polarisability_Å3_per_formula_unit": 14.3, "electronic_permittivity_tensor": [[2.68, 0, 0], [0, 2.76, 0], [0, 0, 2.65]], "born_charges_e": [{"site": "Rb1", "mean": 1.22, "tensor": [[1.38, 0, 0.13], [0, 1.07, 0], [0.13, 0, 1.2]]}, {"site": "Rb2", "mean": 1.23, "tensor": [[1.13, 0, -0.07], [0, 1.2, 0], [-0.04, 0, 1.37]]}, {"site": "Cu", "mean": 0.92, "tensor": [[0.88, 0, -0.02], [0, 1.17, 0], [-0.05, 0, 0.7]]}, {"site": "Cl1", "mean": -1.12, "tensor": [[-1.18, 0, 0.11], [0, -0.97, 0], [0.1, 0, -1.21]]}, {"site": "Cl2", "mean": -1.13, "tensor": [[-0.9, 0, 0.04], [0, -1.5, 0], [0.02, 0, -1.0]]}, {"site": "Cl3", "mean": -1.12, "tensor": [[-1.31, 0, -0.05], [0, -0.97, 0], [0, 0, -1.07]]}]}, "structure": {"cell": {"a": 12.412, "b": 4.136, "c": 12.903}, "sites": [["Rb", "4c", 0.0141, 0.25, 0.1727], ["Rb", "4c", 0.1718, 0.25, 0.5273], ["Cu", "4c", 0.2559, 0.25, 0.8088], ["Cl", "4c", 0.1401, 0.25, 0.9501], ["Cl", "4c", 0.274, 0.25, 0.2223], ["Cl", "4c", 0.4353, 0.25, 0.8607]], "relaxed_in": "r²SCAN+rVV10", "starting_structure": "a calculated one from the Materials Project"}, "ground_state": {"method": "r²SCAN+rVV10", "program": "dft", "energy_above_hull_meV_per_atom": 5, "magnetic_order": "none"}, "run_times": {"this_property": ["HSE06 single point (24 atoms, 6 k-points): 15 s on 16 vCPUs (AMD EPYC).", "HSE06 DFPT permittivity and Born charges with their ground state (24 atoms, 6 k-points, further k-points of its own for the field's response): 3.1 min on 32 vCPUs (Intel Xeon).", "Together these used 1.7 vCPU-hours."]}}